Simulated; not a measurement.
{"formula": "V4Ru5In", "space_group": "P4/mmm", "property": "magnetic moments under pressure", "method": {"name": "r²SCAN, from cells of slightly less and more volume with the shape and atoms relaxed, at 0 K", "program": "dft", "known_error": "In our tests of r²SCAN on three strongly magnetic metals, the net moment's fall with pressure was within 12% of the measured one in two of them, but three times too small in YFe₂, and in 29 crystals whose d ln m/d ln V was 1 or more, another meta-GGA found no magnetic order in half, and typically differed by a factor of two in the rest."}, "notes": ["The remaining notes are on the crystal's structure and ground state.", "r²SCAN can give a metal moments that are too large, or that the real one lacks, and can choose the wrong order."], "caution": "The crystal's structure or ground state is in some doubt; see the notes after the results.", "structure": {"cell": {"a": 3.004, "c": 15.581}, "sites": [["V", "2g", 0, 0, 0.0962], ["V", "2g", 0, 0, 0.2907], ["Ru", "1c", 0.5, 0.5, 0], ["Ru", "2h", 0.5, 0.5, 0.1887], ["Ru", "2h", 0.5, 0.5, 0.3754], ["In", "1b", 0, 0, 0.5]], "relaxed_in": "r²SCAN", "starting_structure": "a calculated one from the Alexandria database"}, "values": {"log_moment_slope_with_log_volume": 2.8, "hydrostatic_bulk_modulus_GPa": 222}, "ground_state": {"method": "r²SCAN", "program": "dft", "energy_above_hull_meV_per_atom": 6, "magnetic_order": "ferromagnetic", "kind_of_order_is_decided_in_this_method": false}, "notes_on_the_results": {"notes": ["With 2% less and more volume (steps of 0.02 in ln V), and the shape and atoms relaxed, in the same magnetic order, the pressure changes by +4.69 and −4.20 GPa, which is a bulk modulus of 222 GPa. Each 1% of volume changes a by 0.28% and c by 0.44%.", "The integral of the spin density's size, which is 0.35 μB per atom, changes by −5.29% when squeezed and by +5.91% when stretched, so d ln m/d ln V is 2.80. The net moment changes by −0.027 and +0.032 μB per formula unit.", "The remaining notes are on the crystal's structure and ground state.", "The magnetic order is undecided, since the lowest states are too close to rank with confidence."]}, "run_times": {"this_property": ["r²SCAN relaxation in a fixed cell, 5 runs (10 atoms, 676 k-points, spin-polarised): from 19 s (3 steps) to 34 s (4 steps) on 16 vCPUs (AMD EPYC), summing to 2.3 min."]}}